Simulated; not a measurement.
{"defect": "interstitial O", "place": "3.1 Å into the amorphous HfO₂ from interface 1, amorphous HfO₂ under amorphous Al₂O₃", "stack": "amorphous HfO₂ on amorphous Al₂O₃", "series": ["interstitial O in a stack of amorphous HfO₂ on amorphous Al₂O₃, by its depth at interface 1, amorphous HfO₂ under amorphous Al₂O₃"], "model": "The clean cell has 250 atoms and is 11.0 × 11.0 Å in the plane. It repeats 12 Å of amorphous HfO₂ and 11 Å of amorphous Al₂O₃, with no vacuum. The periodic stack has 12 Å of amorphous HfO₂ and 11 Å of amorphous Al₂O₃, with two abrupt interfaces and no hydrogen. Both glasses were melted and quenched together, with walls to keep their cations from mixing, on the learned potential NEP89, and then annealed on the learned potential PET-MAD, while a restraint kept the layers from polarising along the normal. This one was chosen from 8 that r²SCAN relaxed, by their energies, gaps, built-in fields and odd coordinations. r²SCAN aged it by keeping whichever of 210 local disturbances lowered it, and relaxed its atoms and its period at a fixed area. It is one model of many possible local structures.", "method": "Plane-wave PAW DFT in our DFT code, with waves that fade out about a cutoff of 510 eV and end at 561, the one k-point (¼, ¼, ¼) and 0.01 eV of Gaussian smearing. The meta-GGA r²SCAN and the screened hybrid HSE06 each relaxed all the atoms, at a fixed lattice. The learned potential PET-MAD, which knows no charge, relaxed 76 starts near this site and proposed 32 forms. Rough neutral single points, and then the relaxed states' orbitals, suggested which charges could be stable with the Fermi level between about -0.2 and 5.6 eV on HSE06's scale below. No charge past ±4 was tried, nor past ±2 in a cell that differs from the clean one only by an O atom or an added H. r²SCAN relaxed the likeliest forms, and some that were built by rule, with the charge +2, +1, 0, −1 or −2. In each charge that it held, it also relaxed any new form among the lowest two that another learned potential found from those forms and 32 or more distortions. That search had two rounds, whose starts and forms are counted together, repeats included. The second had more and other distortions, and handed up to twice as many forms to r²SCAN. HSE06 relaxed the lowest of them and further starts, with the charge +2, +1, 0, −1 or −2. Each charge's lowest state was then solved again, in every functional, with a free spin and a search for lower electronic states. A charge counts only if it stays at the defect. Its periodic images are removed by this study's own solution of Komsa and Pasquarello's model, with a Gaussian charge and a fitted dipole between layers of calculated permittivity, lined up at the far atoms. As a check, HSE06 relaxed each state again in a cell of twice the area, without that search. A layer's band edges are calculated apart, in the same functional on a k-mesh, and lined up by the potential at its inner atoms. They are the bulk material's, and lack a thin layer's confinement, though a monolayer's are those of the lone sheet. A crystal's have r²SCAN's shift from spin–orbit coupling, which nothing else has, and a glass's lie in the tails of its bands. No energy has vibrations or temperature.", "known_errors": "Against 10 measured levels of dangling bonds at Si and SiC under SiO₂, HSE06 was 0.58 eV off on average (28% of the gap). That failed our check, as it did no better between like cases than predicting no change. On Si its +1/0 levels were on average 0.31 eV too low (28%), and its 0/−1 levels 0.13 eV too high (12%). On SiC those of a C adatom over a second-layer C, which may not be the measured centre, were 2.01 eV too high (62%). Against 46 measured levels of main-group defects in bulk crystals, placed in the middle of such stacks' channels, HSE06 gave a value for 43, and was 0.13 eV off on average (7% of the gap). That missed our marks, but beat predicting no change between like cases. Against 24 measured levels of transition metals placed likewise, HSE06 was 0.18 eV off on average (13% of the gap). That passed our check. Against 9 measured levels in insulators, which are less surely assigned, HSE06 gave a value for 7, and was 0.54 eV off on average (8% of the insulator's calculated gap), mostly too low. That missed our marks, but beat predicting no change between like cases. Against 36 measured valence offsets at insulators, HSE06 was 0.73 eV off on average (36% of their size), mostly too low. That missed our marks, but beat predicting no change between like cases. HSE06's isotropic hyperfine couplings were a median of 22% from 9 measured ones. That missed our marks, but beat predicting no change between like cases. This stack's HSE06 barrier for electrons from amorphous HfO₂ into amorphous Al₂O₃, as a mean over its interfaces, is 0.35 eV (126%) under the difference of their measured barriers on Si, and has the opposite sign, so which side's band edge is the higher is probably wrong here. A 4×4 k-mesh moved r²SCAN's formation energies of seven defects by up to 0.03 eV (about 1%) in a stack on Si that is 12 Å wide, and a Si vacancy's by 0.18 eV (about 5%) in one of 11 Å. The search for forms had one round unless the method says two, and it can miss a lower one, above all in a glass. After one round, a harder search put some charge over 0.1 eV lower in r²SCAN in 18 of 70 random defects, by 0.55 eV on average (19% of those formation energies) and up to 1.3. After two, a third round did so in 8 of 50 others, by 0.47 eV on average (23% of those formation energies) and up to 1.0. A state with fewer than two unpaired electrons had our DFT code's light search for lower electronic states, and its standard one lowered none of 180 such states. In 139 defects, VASP's r²SCAN levels on the same structures differed by 0.02 eV on average (0.8% of the first layer's HSE06 gap).", "notes": ["In HSE06 these atoms have left their sites in the clean stack, by up to 2.0 Å: in charge 0 and −1, Hf2; in charge −2, O106. The energies and levels of such a charge include that rearrangement.", "In HSE06's charge 0 and −1 the added atom has pushed one of the stack's own over 2 Å away. The place given is the added atom's, and the trap may lie several Å from it.", "A cell of twice the area moves HSE06's energy of charge +2 by -0.23 eV, so the values aren't converged to better than that.", "In HSE06's charge 0 and −1 the atoms that have moved or rebonded reach nearly or right across the cell, so that form may need its own periodic images. ", "A level within about 1 eV of an edge of amorphous HfO₂ may be that of a carrier which the glass traps by itself, beside the defect.", "In HSE06 the conduction band of amorphous Al₂O₃ reaches into the gap of amorphous HfO₂, to 5.27 eV, so a level or a Fermi level over that lies in that band."], "conventions": "Edges, levels and orbitals count from each functional's own valence edge of amorphous HfO₂, where that layer comes nearest to the defect. A formation energy has the Fermi level there, and exchanges atoms with O₂ molecules. Atoms keep their numbers in the clean stack. The near atoms' places count from the defect's centre, with z across the layers. Each is at its periodic image nearest that, so a bond may cross the cell's edge. An IAO charge is an atom's charge in our DFT code's intrinsic atomic orbitals. A distortion includes any shift of whole layers against each other, which so small a cell can exaggerate.", "band_edges_eV": {"HSE06": {"amorphous HfO₂": {"valence": 0.0, "conduction": 5.55}, "amorphous Al₂O₃": {"valence": -0.16, "conduction": 5.27}}, "HISS": {"amorphous HfO₂": {"valence": 0.0, "conduction": 6.36}, "amorphous Al₂O₃": {"valence": -0.24, "conduction": 6.27}}, "TASK": {"amorphous HfO₂": {"valence": 0.0, "conduction": 5.32}, "amorphous Al₂O₃": {"valence": -0.11, "conduction": 6.0}}, "r²SCAN": {"amorphous HfO₂": {"valence": 0.0, "conduction": 4.44}, "amorphous Al₂O₃": {"valence": -0.11, "conduction": 4.26}}}, "lowest held charges as the Fermi level rises through the gap of amorphous HfO₂": {"HSE06": ["+2", "0", "−2"], "HISS": ["+2", "0", "−2"], "TASK": ["0", "−2"], "r²SCAN": ["0", "−2"]}, "charge_transition_levels": [{"charges": "+2/+1", "eV": {"HSE06": 0.95, "HISS": 1.4, "TASK": -0.23}, "against amorphous HfO₂": {"in the gap": ["HSE06", "HISS"], "under the valence edge": ["TASK"]}, "in_HSE06": {"both_charges_can_be_the_lowest": false, "mass_weighted_distortion_angstrom_root_u": 16.5, "note": "The two charges differ in their bonds, so the distortion and any relaxation energy include that rebonding, which may have a barrier.", "from the edges of amorphous HfO₂, eV": {"over_valence": 0.95, "under_conduction": 4.61}, "from the edges of amorphous Al₂O₃, eV": {"over_valence": 1.11, "under_conduction": 4.32}, "at the fixed atoms of charge +2": {"vertical_level_eV": 5.4, "relaxation_energy_eV": 4.46}, "eV in a cell of twice the area": 1.2}}, {"charges": "+2/0", "eV": {"HSE06": 0.75, "HISS": 1.21, "TASK": -0.18}, "against amorphous HfO₂": {"in the gap": ["HSE06", "HISS"], "under the valence edge": ["TASK"]}, "in_HSE06": {"both_charges_can_be_the_lowest": true, "mass_weighted_distortion_angstrom_root_u": 29.2, "note": "The two charges differ in their bonds, so the distortion and any relaxation energy include that rebonding, which may have a barrier.", "from the edges of amorphous HfO₂, eV": {"over_valence": 0.75, "under_conduction": 4.8}, "from the edges of amorphous Al₂O₃, eV": {"over_valence": 0.91, "under_conduction": 4.52}}}, {"charges": "+1/0", "eV": {"HSE06": 0.55, "HISS": 1.01, "TASK": -0.12, "r²SCAN": -0.28}, "against amorphous HfO₂": {"in the gap": ["HSE06", "HISS"], "under the valence edge": ["TASK", "r²SCAN"]}, "in_HSE06": {"both_charges_can_be_the_lowest": false, "mass_weighted_distortion_angstrom_root_u": 33.6, "note": "The two charges differ in their bonds, so the distortion and any relaxation energy include that rebonding, which may have a barrier.", "from the edges of amorphous HfO₂, eV": {"over_valence": 0.55, "under_conduction": 5.0}, "from the edges of amorphous Al₂O₃, eV": {"over_valence": 0.72, "under_conduction": 4.72}, "at the fixed atoms of charge +1": {"vertical_level_eV": 2.68, "relaxation_energy_eV": 2.13}}}, {"charges": "0/−1", "eV": {"HSE06": 1.88, "HISS": 2.46, "TASK": 0.82, "r²SCAN": 0.82}, "against amorphous HfO₂": {"in the gap": ["HSE06", "HISS", "TASK", "r²SCAN"]}, "in_HSE06": {"both_charges_can_be_the_lowest": false, "mass_weighted_distortion_angstrom_root_u": 7.1, "note": "The two charges differ in their bonds, so the distortion and any relaxation energy include that rebonding, which may have a barrier.", "from the edges of amorphous HfO₂, eV": {"over_valence": 1.88, "under_conduction": 3.68}, "from the edges of amorphous Al₂O₃, eV": {"over_valence": 2.04, "under_conduction": 3.39}}}, {"charges": "0/−2", "eV": {"HSE06": 1.5, "HISS": 2.02, "TASK": 0.49, "r²SCAN": 0.67}, "against amorphous HfO₂": {"in the gap": ["HSE06", "HISS", "TASK", "r²SCAN"]}, "in_HSE06": {"both_charges_can_be_the_lowest": true, "mass_weighted_distortion_angstrom_root_u": 36.9, "note": "The two charges differ in their bonds, so the distortion and any relaxation energy include that rebonding, which may have a barrier.", "from the edges of amorphous HfO₂, eV": {"over_valence": 1.5, "under_conduction": 4.05}, "from the edges of amorphous Al₂O₃, eV": {"over_valence": 1.67, "under_conduction": 3.77}}}, {"charges": "−1/−2", "eV": {"HSE06": 1.12, "HISS": 1.57, "TASK": 0.17, "r²SCAN": 0.53}, "against amorphous HfO₂": {"in the gap": ["HSE06", "HISS", "TASK", "r²SCAN"]}, "in_HSE06": {"both_charges_can_be_the_lowest": false, "mass_weighted_distortion_angstrom_root_u": 35.2, "note": "The two charges differ in their bonds, so the distortion and any relaxation energy include that rebonding, which may have a barrier.", "from the edges of amorphous HfO₂, eV": {"over_valence": 1.12, "under_conduction": 4.43}, "from the edges of amorphous Al₂O₃, eV": {"over_valence": 1.29, "under_conduction": 4.15}, "at the fixed atoms of charge −1": {"vertical_level_eV": 3.21, "relaxation_energy_eV": 2.09}}}], "U = E(q+1) + E(q−1) − 2E(q), in eV, by q": {"+1": {"HSE06": -0.4, "HISS": -0.39, "TASK": 0.11}, "0": {"HSE06": 1.33, "HISS": 1.45, "TASK": 0.94, "r²SCAN": 1.1}, "−1": {"HSE06": -0.76, "HISS": -0.89, "TASK": -0.65, "r²SCAN": -0.29}}, "charge_states": [{"charge": "+2", "formation_energy_eV": {"HSE06": -0.79, "HISS": -1.76}, "in_HSE06": {"net_spin_moment_mu_B": 0, "atoms": [{"atom": "O251", "bonds_angstrom": {"O118": 1.419, "Hf14": 2.177, "Hf29": 2.528}, "bond_angles_degrees": [91.1, 103.9, 143.7], "iao_charge": -0.45}, {"atom": "Hf2", "bonds_angstrom": {"O226": 1.991, "O48": 2.003, "O247": 2.028, "O210": 2.083, "O221": 2.113}, "iao_charge": 1.61, "iao_charge_in_the_clean_stack": 1.58}, {"atom": "O50", "bonds_angstrom": {"Hf15": 2.012, "Hf40": 2.125, "Hf17": 2.459}, "bond_angles_degrees": [99.1, 122.1, 135.4], "iao_charge": -0.8, "iao_charge_in_the_clean_stack": -0.83}, {"atom": "Hf8", "bonds_angstrom": {"O77": 2.011, "O213": 2.012, "O103": 2.158, "O41": 2.174, "O226": 2.211, "O90": 2.241, "O179": 2.48}, "iao_charge": 1.58, "iao_charge_in_the_clean_stack": 1.58}, {"atom": "O82", "bonds_angstrom": {"O118": 1.401, "Al131": 1.876, "Hf22": 2.419}, "bond_angles_degrees": [99.9, 110.1, 114.0], "iao_charge": -0.42, "iao_charge_in_the_clean_stack": -0.86}, {"atom": "Hf29", "bonds_angstrom": {"O85": 1.97, "O238": 1.999, "O237": 2.023, "O66": 2.038, "O106": 2.224, "O251": 2.528}, "iao_charge": 1.6, "iao_charge_in_the_clean_stack": 1.6}, {"atom": "O118", "bonds_angstrom": {"O82": 1.401, "O251": 1.419, "Hf13": 2.31}, "bond_angles_degrees": [91.0, 112.4, 126.1], "iao_charge": 0.01, "iao_charge_in_the_clean_stack": -0.79}, {"atom": "Al132", "bonds_angstrom": {"O178": 1.746, "O190": 1.77, "O220": 1.775, "O94": 1.801}, "bond_angles_degrees": [89.0, 90.8, 101.1, 104.8, 123.6, 149.0], "iao_charge": 1.32, "iao_charge_in_the_clean_stack": 1.28}], "new_bonds_angstrom": {"Hf6–O79": 2.68, "Hf8–O90": 2.24, "Hf8–O179": 2.48, "Hf14–O251": 2.18, "Hf22–O53": 2.38, "Hf22–O103": 2.2, "Hf29–O251": 2.53, "O82–O118": 1.4, "O118–O251": 1.42, "Al131–O244": 1.9}, "broken_bonds_angstrom": {"Hf2–O50": 3.15, "Hf8–O82": 3.02, "Hf29–O118": 3.77, "Al132–O244": 3.08}, "largest_move_of_a_host_atom_angstrom": {"within 5 Å": 1.53, "beyond": 0.68}, "included_correction_for_periodic_images_eV": 0.19, "near_atoms_angstrom": {"O48": [-1.0, 0.69, 1.22], "O106": [1.54, 1.52, 0.58], "O251": [0.95, -2.2, 0.57], "Hf9": [1.01, 2.0, -1.23], "O54": [-1.04, 2.25, -1.16], "Hf29": [2.61, -0.37, 1.07], "O237": [2.57, -1.01, -0.84], "Hf24": [0.37, 1.89, 2.28], "Hf2": [-2.06, -0.79, 2.05], "O238": [1.5, 0.09, 2.68], "O52": [1.71, 0.72, -2.56], "O56": [-1.12, -0.28, -3.05], "O226": [-2.66, -1.89, 0.5], "Hf12": [-2.55, 2.07, 0.56], "O213": [-0.71, -2.95, -1.61], "O104": [-3.19, 0.8, -1.0], "Hf14": [1.41, -2.78, -1.48], "O247": [-0.62, -1.54, 3.26], "O118": [0.58, -3.54, 0.89], "O82": [-0.63, -3.6, 1.59], "O210": [-3.28, 0.89, 2.2], "O85": [4.11, 0.91, 1.12], "O90": [-3.05, -2.12, -2.35], "Hf8": [-2.43, -3.64, -0.83], "O66": [3.45, -1.9, 2.12], "Hf40": [-4.4, -0.89, -1.16], "Al131": [-0.33, -3.39, 3.43], "O94": [1.4, 3.52, 3.03], "O221": [-3.54, -1.87, 3.1], "Hf13": [2.68, -3.94, 1.77], "O50": [-4.99, -0.79, 0.88], "O41": [-1.06, -5.23, -0.26], "Hf15": [-4.51, -2.66, 1.44], "O103": [-3.28, -4.44, 0.98], "O179": [-4.78, -2.9, -0.58], "Hf22": [-1.65, 5.2, 1.58], "Hf17": [-5.34, 1.02, 2.51], "O77": [-2.75, -5.15, -2.12], "Al132": [1.46, 4.44, 4.58], "O190": [0.03, 3.81, 5.41], "O178": [3.08, 3.86, 4.88], "O220": [1.86, -5.07, 5.44]}}, "change of HSE06's formation energy in a cell of twice the area, eV": -0.23}, {"charge": "+1", "formation_energy_eV": {"HSE06": 0.15, "HISS": -0.35, "r²SCAN": 0.71}, "in_HSE06": {"net_spin_moment_mu_B": 1, "atoms": [{"atom": "O251", "bonds_angstrom": {"O118": 1.313, "Hf29": 2.366}, "bond_angles_degrees": [108.6], "iao_charge": -0.17}, {"atom": "O118", "bonds_angstrom": {"O251": 1.313, "Hf14": 2.216, "Hf13": 2.278}, "bond_angles_degrees": [95.4, 110.5, 127.0], "iao_charge": -0.25, "iao_charge_in_the_clean_stack": -0.79}, {"atom": "Hf29", "bonds_angstrom": {"O85": 1.961, "O238": 2.012, "O66": 2.021, "O237": 2.054, "O106": 2.161, "O251": 2.366}, "iao_charge": 1.57, "iao_charge_in_the_clean_stack": 1.6}], "new_bonds_angstrom": {"Hf29–O251": 2.37, "O118–O251": 1.31}, "broken_bonds_angstrom": {"Hf29–O118": 3.05}, "largest_move_of_a_host_atom_angstrom": {"within 5 Å": 0.7, "beyond": 0.16}, "hirshfeld_spins": {"O251": 0.54, "O118": 0.33}, "hyperfine_couplings_MHz": [{"atom": "O251", "isotope": "O-17", "isotropic": -51.1, "principal_values": [-257.1, 50.6, 53.3]}, {"atom": "O118", "isotope": "O-17", "isotropic": -41.3, "principal_values": [-170.1, 21.1, 25.0]}, {"atom": "O237", "isotope": "O-17", "isotropic": -5.0, "principal_values": [-16.6, 0.6, 0.8]}, {"atom": "Hf14", "isotope": "Hf-177", "isotropic": 8.5, "principal_values": [5.5, 6.2, 13.8]}], "localised_orbitals": [{"eV": 2.03, "spin": "down", "filling": 0.0, "share_on_the_near_atoms": 0.95, "largest_shares": {"O251": 0.51, "O118": 0.32}}], "included_correction_for_periodic_images_eV": 0.06, "near_atoms_angstrom": {"O48": [-1.02, 0.62, 1.16], "O251": [0.71, -1.63, 0.73], "O106": [1.53, 1.46, 0.53], "Hf9": [1.04, 1.98, -1.27], "O54": [-0.99, 2.25, -1.17], "Hf29": [2.65, -0.32, 1.06], "Hf24": [0.38, 1.8, 2.25], "O237": [2.63, -1.11, -0.84], "Hf2": [-2.2, -0.76, 2.02], "O118": [1.07, -2.89, 0.63], "O52": [1.73, 0.66, -2.56], "O238": [1.61, 0.14, 2.72], "O56": [-1.09, -0.24, -3.02], "Hf12": [-2.55, 2.06, 0.55], "O213": [-0.67, -2.89, -1.5], "O226": [-2.71, -1.94, 0.45], "O104": [-3.21, 0.85, -1.04], "Hf14": [1.47, -2.82, -1.55], "O85": [4.14, 0.95, 1.09], "O66": [3.46, -1.83, 2.11], "Hf13": [2.79, -3.91, 1.73]}}, "change of HSE06's formation energy in a cell of twice the area, eV": 0.02}, {"charge": "0", "formation_energy_eV": {"HSE06": 0.71, "HISS": 0.66, "r²SCAN": 0.43}, "in_HSE06": {"net_spin_moment_mu_B": 0, "atoms": [{"atom": "O251", "bonds_angstrom": {"O48": 1.462, "Hf2": 2.165, "Hf9": 2.414, "Hf29": 2.823}, "bond_angles_degrees": [72.4, 84.8, 88.1, 106.3, 110.0, 171.8], "iao_charge": -0.44}, {"atom": "Hf2", "bonds_angstrom": {"O247": 2.01, "O226": 2.016, "O118": 2.075, "O82": 2.097, "O251": 2.165, "O48": 2.217}, "iao_charge": 1.6, "iao_charge_in_the_clean_stack": 1.58}, {"atom": "O50", "bonds_angstrom": {"Hf15": 2.069, "Hf40": 2.136, "Hf17": 2.225}, "bond_angles_degrees": [98.1, 122.4, 137.0], "iao_charge": -0.79, "iao_charge_in_the_clean_stack": -0.83}, {"atom": "O210", "bonds_angstrom": {"Hf17": 1.982, "Hf12": 1.983}, "bond_angles_degrees": [120.9], "iao_charge": -0.74, "iao_charge_in_the_clean_stack": -0.76}, {"atom": "O221", "bonds_angstrom": {"Al123": 1.748, "Hf15": 1.913}, "bond_angles_degrees": [150.1], "iao_charge": -0.8, "iao_charge_in_the_clean_stack": -0.83}, {"atom": "Hf8", "bonds_angstrom": {"O77": 2.001, "O213": 2.045, "O103": 2.047, "O41": 2.142, "O226": 2.204, "O90": 2.223, "O179": 2.499}, "iao_charge": 1.52, "iao_charge_in_the_clean_stack": 1.58}, {"atom": "O82", "bonds_angstrom": {"Al131": 1.767, "Hf2": 2.097, "Hf22": 2.13}, "bond_angles_degrees": [98.6, 106.1, 155.3], "iao_charge": -0.83, "iao_charge_in_the_clean_stack": -0.86}, {"atom": "Hf13", "bonds_angstrom": {"O83": 1.971, "O88": 1.991, "O74": 2.03, "O216": 2.177, "O118": 2.195, "O66": 2.311}, "iao_charge": 1.6, "iao_charge_in_the_clean_stack": 1.6}], "new_bonds_angstrom": {"Hf2–O82": 2.1, "Hf2–O118": 2.07, "Hf2–O251": 2.17, "Hf8–O90": 2.22, "Hf8–O179": 2.5, "Hf9–O251": 2.41, "Hf22–O53": 2.4, "Hf22–O103": 2.19, "Hf29–O251": 2.82, "O48–O251": 1.46, "Al131–O244": 1.89}, "broken_bonds_angstrom": {"Hf2–O50": 4.25, "Hf2–O210": 4.05, "Hf2–O221": 3.69, "Hf8–O82": 3.13, "Hf13–O44": 3.2, "Hf39–O83": 3.08, "Al132–O244": 2.66}, "largest_move_of_a_host_atom_angstrom": {"within 5 Å": 2.03, "beyond": 0.7}, "included_correction_for_periodic_images_eV": -0.01, "near_atoms_angstrom": {"O251": [0.0, 0.0, 0.0], "O48": [-0.87, 0.54, 1.05], "Hf2": [-0.67, -1.66, 1.22], "Hf9": [0.99, 1.9, -1.12], "O106": [1.71, 1.82, 0.73], "O118": [1.19, -2.36, 0.63], "O54": [-1.04, 2.25, -1.19], "Hf29": [2.6, -0.42, 1.02], "O238": [1.37, 0.02, 2.53], "O237": [2.68, -0.97, -0.92], "Hf24": [0.44, 1.99, 2.31], "O52": [1.67, 0.71, -2.55], "O226": [-2.47, -1.94, 0.36], "O56": [-1.09, -0.3, -3.07], "O213": [-0.64, -2.83, -1.54], "Hf12": [-2.61, 2.09, 0.56], "O104": [-3.16, 0.79, -1.02], "O247": [-0.51, -1.61, 3.22], "O210": [-3.31, 1.24, 2.21], "O82": [-0.95, -3.65, 1.81], "O90": [-3.01, -2.14, -2.42], "O66": [3.45, -1.89, 2.09], "Hf8": [-2.4, -3.7, -0.96], "Hf40": [-4.35, -0.88, -1.14], "Hf13": [2.38, -3.9, 1.64], "Al131": [-0.38, -3.52, 3.48], "O50": [-4.81, -0.76, 0.94], "O88": [1.39, -3.54, 3.33], "Hf15": [-4.14, -2.63, 1.5], "O216": [3.22, -4.06, -0.37], "O41": [-0.98, -5.2, -0.39], "O221": [-3.67, -2.19, 3.3], "O103": [-3.15, -4.48, 0.78], "O179": [-4.73, -2.87, -0.59], "Hf22": [-1.49, 5.31, 1.53], "O83": [1.48, -5.49, 0.91], "Hf17": [-5.24, 0.85, 2.42], "O77": [-2.71, -5.21, -2.24], "Al123": [-3.97, -1.29, 4.77], "O74": [3.37, -5.2, 2.84]}}, "higher_forms_without_the_electronic_search": {"HSE06": [{"eV_higher": 0.19, "net_spin_moment_mu_B": 0, "new_bonds_angstrom": {"Hf2–O82": 2.43, "Hf8–O90": 2.28, "Hf9–O251": 2.21, "Hf22–O103": 2.34, "Hf29–O251": 2.36, "Hf39–O106": 2.48, "O48–O251": 1.46, "O74–Al132": 2.05, "O115–Al126": 2.18, "Al130–O178": 1.9, "Al131–O244": 1.96}, "broken_bonds_angstrom": {"Hf2–O50": 3.18, "Hf13–O74": 2.94, "Hf29–O106": 2.92, "Hf39–O178": 3.48, "Al130–O243": 2.84, "Al132–O244": 3.07}}], "r²SCAN": [{"eV_higher": 0.14, "net_spin_moment_mu_B": 0, "new_bonds_angstrom": {"Hf2–O82": 2.43, "Hf8–O90": 2.29, "Hf9–O251": 2.2, "Hf22–O103": 2.35, "Hf29–O251": 2.36, "Hf39–O106": 2.46, "O48–O251": 1.49, "O74–Al132": 2.05, "O115–Al126": 2.18, "Al130–O178": 1.9, "Al131–O244": 1.96}, "broken_bonds_angstrom": {"Hf2–O50": 3.17, "Hf13–O74": 2.92, "Hf29–O106": 2.94, "Hf39–O178": 3.48, "Al130–O243": 2.86, "Al132–O244": 3.07}}, {"eV_higher": 0.21, "net_spin_moment_mu_B": 0, "new_bonds_angstrom": {"Hf9–O251": 2.22, "Hf29–O251": 2.46, "Hf39–O106": 2.73, "O48–O251": 1.49}, "broken_bonds_angstrom": {"Hf29–O106": 2.86}}, {"eV_higher": 0.51, "net_spin_moment_mu_B": 0, "new_bonds_angstrom": {"Hf2–O82": 2.19, "Hf2–O251": 2.24, "Hf6–O79": 2.59, "Hf8–O90": 2.23, "Hf8–O179": 2.82, "Hf22–O53": 2.47, "Hf22–O103": 2.32, "Hf29–O251": 2.25, "O115–Al126": 2.22, "O118–O251": 1.47, "Al131–O244": 1.94}, "broken_bonds_angstrom": {"Hf2–O50": 3.65, "Hf2–O210": 3.4, "Hf8–O82": 3.14, "Hf17–O81": 3.04, "Hf39–O83": 3.21, "Al132–O244": 2.51}}, {"eV_higher": 0.58, "net_spin_moment_mu_B": 0, "new_bonds_angstrom": {"Hf2–O251": 2.28, "Hf29–O251": 2.61, "O48–O251": 1.47}, "broken_bonds_angstrom": {"Hf2–O50": 3.02}}]}}, {"charge": "−1", "formation_energy_eV": {"HSE06": 2.58, "HISS": 3.12, "r²SCAN": 1.25}, "in_HSE06": {"net_spin_moment_mu_B": 1, "atoms": [{"atom": "O251", "bonds_angstrom": {"Hf2": 2.199, "Hf9": 2.231, "Hf29": 2.302}, "bond_angles_degrees": [96.6, 99.9, 157.6], "iao_charge": -0.63}, {"atom": "O48", "bonds_angstrom": {"Hf2": 2.142, "Hf24": 2.197, "Hf12": 2.243}, "bond_angles_degrees": [99.9, 123.0, 137.0], "iao_charge": -0.63, "iao_charge_in_the_clean_stack": -0.78}, {"atom": "Hf2", "bonds_angstrom": {"O247": 2.03, "O226": 2.046, "O118": 2.132, "O48": 2.142, "O251": 2.199, "O82": 2.202}, "iao_charge": 1.64, "iao_charge_in_the_clean_stack": 1.58}, {"atom": "O50", "bonds_angstrom": {"Hf15": 2.077, "Hf40": 2.138, "Hf17": 2.227}, "bond_angles_degrees": [96.6, 124.1, 137.1], "iao_charge": -0.79, "iao_charge_in_the_clean_stack": -0.83}, {"atom": "O210", "bonds_angstrom": {"Hf17": 1.965, "Hf12": 1.991}, "bond_angles_degrees": [121.5], "iao_charge": -0.72, "iao_charge_in_the_clean_stack": -0.76}, {"atom": "O221", "bonds_angstrom": {"Al123": 1.747, "Hf15": 1.916}, "bond_angles_degrees": [150.3], "iao_charge": -0.81, "iao_charge_in_the_clean_stack": -0.83}, {"atom": "Hf8", "bonds_angstrom": {"O77": 2.013, "O103": 2.038, "O213": 2.047, "O41": 2.122, "O226": 2.211, "O90": 2.233, "O179": 2.602}, "iao_charge": 1.52, "iao_charge_in_the_clean_stack": 1.58}, {"atom": "O82", "bonds_angstrom": {"Al131": 1.763, "Hf22": 2.167, "Hf2": 2.202}, "bond_angles_degrees": [98.2, 103.5, 158.3], "iao_charge": -0.87, "iao_charge_in_the_clean_stack": -0.86}], "new_bonds_angstrom": {"Hf2–O82": 2.2, "Hf2–O118": 2.13, "Hf2–O251": 2.2, "Hf8–O90": 2.23, "Hf8–O179": 2.6, "Hf9–O251": 2.23, "Hf22–O53": 2.46, "Hf22–O103": 2.16, "Hf29–O251": 2.3, "Hf39–O106": 2.78, "Al131–O244": 1.91}, "broken_bonds_angstrom": {"Hf2–O50": 4.24, "Hf2–O210": 4.09, "Hf2–O221": 3.82, "Hf8–O82": 2.98, "Hf13–O44": 3.18, "Hf17–O81": 2.84, "Hf39–O83": 2.85, "Al132–O244": 2.81}, "largest_move_of_a_host_atom_angstrom": {"within 5 Å": 2.04, "beyond": 0.75}, "hirshfeld_spins": {"O251": 0.49, "O48": 0.43}, "hyperfine_couplings_MHz": [{"atom": "O251", "isotope": "O-17", "isotropic": -66.7, "principal_values": [-238.2, 18.6, 19.3]}, {"atom": "O48", "isotope": "O-17", "isotropic": -61.9, "principal_values": [-215.2, 14.5, 15.0]}, {"atom": "O210", "isotope": "O-17", "isotropic": -11.2, "principal_values": [-22.8, -5.4, -5.3]}, {"atom": "Hf2", "isotope": "Hf-177", "isotropic": -21.1, "principal_values": [-22.4, -20.8, -19.9]}], "localised_orbitals": [{"eV": 2.86, "spin": "down", "filling": 0.0, "share_on_the_near_atoms": 0.92, "largest_shares": {"O251": 0.44, "O48": 0.38}}], "included_correction_for_periodic_images_eV": 0.06, "near_atoms_angstrom": {"O251": [0.55, -0.06, -0.04], "O48": [-1.01, 0.6, 1.32], "Hf2": [-0.64, -1.5, 1.13], "Hf9": [1.04, 1.86, -1.05], "O54": [-0.99, 2.2, -1.14], "O118": [1.23, -2.4, 0.63], "Hf29": [2.57, -0.5, 0.98], "O106": [1.76, 2.16, 0.8], "O238": [1.48, 0.09, 2.55], "Hf24": [0.4, 1.98, 2.29], "O52": [1.74, 0.68, -2.52], "O226": [-2.48, -1.9, 0.33], "O56": [-1.04, -0.33, -3.02], "O237": [2.86, -1.09, -0.96], "O213": [-0.58, -2.82, -1.49], "O104": [-3.12, 0.77, -0.97], "Hf12": [-2.59, 2.06, 0.66], "O247": [-0.46, -1.56, 3.15], "O82": [-0.98, -3.58, 1.75], "O210": [-3.4, 1.28, 2.31], "O90": [-2.96, -2.18, -2.4], "Hf8": [-2.32, -3.73, -0.91], "Hf40": [-4.3, -0.91, -1.12], "Al131": [-0.41, -3.45, 3.41], "O50": [-4.81, -0.77, 0.95], "Hf15": [-4.13, -2.65, 1.5], "O41": [-0.94, -5.24, -0.34], "O221": [-3.7, -2.2, 3.31], "O103": [-3.17, -4.5, 0.77], "O179": [-4.75, -2.87, -0.57], "Hf22": [-1.54, 5.33, 1.57], "Hf17": [-5.31, 0.85, 2.4], "O77": [-2.63, -5.22, -2.23], "Al123": [-4.0, -1.28, 4.76]}}, "higher_forms_without_the_electronic_search": {"HSE06": [{"eV_higher": 0.06, "net_spin_moment_mu_B": 1, "new_bonds_angstrom": {"Hf9–O251": 1.97, "Hf19–O106": 2.62, "Hf24–O251": 2.17, "Hf29–O251": 2.07, "Hf39–O106": 2.34, "Al130–O178": 2.02}, "broken_bonds_angstrom": {"Hf2–O50": 2.84, "Hf29–O106": 3.62, "Hf39–O178": 3.26}}], "r²SCAN": [{"eV_higher": 0.13, "net_spin_moment_mu_B": 1, "new_bonds_angstrom": {"Hf9–O251": 1.97, "Hf19–O106": 2.58, "Hf24–O251": 2.17, "Hf29–O251": 2.07, "Hf39–O106": 2.32, "Al130–O178": 2.02}, "broken_bonds_angstrom": {"Hf2–O50": 2.85, "Hf29–O106": 3.64, "Hf39–O178": 3.27}}]}}, {"charge": "−2", "formation_energy_eV": {"HSE06": 3.71, "HISS": 4.69, "r²SCAN": 1.78}, "in_HSE06": {"net_spin_moment_mu_B": 0, "atoms": [{"atom": "O251", "bonds_angstrom": {"Hf9": 1.965, "Hf29": 2.005, "Hf24": 2.192}, "bond_angles_degrees": [101.6, 103.6, 129.8], "iao_charge": -0.71}, {"atom": "Hf29", "bonds_angstrom": {"O251": 2.005, "O238": 2.061, "O237": 2.063, "O66": 2.073, "O85": 2.107, "O118": 2.129}, "iao_charge": 1.56, "iao_charge_in_the_clean_stack": 1.6}, {"atom": "O106", "bonds_angstrom": {"Hf9": 2.155, "Hf24": 2.16, "Hf39": 2.204, "Hf19": 2.526}, "bond_angles_degrees": [84.1, 85.6, 96.7, 99.9, 155.5, 159.7], "iao_charge": -0.79, "iao_charge_in_the_clean_stack": -0.75}, {"atom": "Hf39", "bonds_angstrom": {"O197": 2.05, "O74": 2.054, "O94": 2.06, "O192": 2.101, "O106": 2.204, "O83": 2.297, "O110": 2.443}, "iao_charge": 1.56, "iao_charge_in_the_clean_stack": 1.58}, {"atom": "O178", "bonds_angstrom": {"Al132": 1.859, "Al155": 1.948, "Al127": 1.953, "Al130": 2.001}, "bond_angles_degrees": [92.2, 93.6, 95.4, 98.2, 122.3, 140.2], "iao_charge": -0.88, "iao_charge_in_the_clean_stack": -0.89}], "new_bonds_angstrom": {"Hf9–O251": 1.96, "Hf19–O106": 2.53, "Hf24–O251": 2.19, "Hf29–O251": 2.0, "Hf39–O106": 2.2, "Al130–O178": 2.0}, "broken_bonds_angstrom": {"Hf29–O106": 3.58, "Hf39–O178": 3.3}, "largest_move_of_a_host_atom_angstrom": {"within 5 Å": 1.53, "beyond": 0.74}, "included_correction_for_periodic_images_eV": 0.15, "near_atoms_angstrom": {"O251": [1.14, 0.57, 0.29], "O48": [-1.1, 0.6, 1.27], "Hf9": [1.18, 1.95, -1.11], "O54": [-0.92, 2.24, -1.11], "Hf24": [0.58, 1.75, 2.05], "Hf29": [2.61, -0.62, 0.96], "O118": [1.58, -2.46, 0.69], "Hf2": [-2.22, -0.8, 2.07], "O56": [-1.06, -0.29, -2.95], "O52": [1.76, 0.7, -2.55], "O213": [-0.57, -2.85, -1.28], "O238": [1.72, 0.06, 2.69], "O237": [2.93, -1.12, -1.02], "Hf12": [-2.54, 2.02, 0.62], "O104": [-3.14, 0.8, -0.99], "O226": [-2.75, -1.95, 0.49], "O106": [1.85, 2.87, 0.72], "O85": [4.05, 0.92, 1.01], "O66": [3.75, -1.88, 2.15], "O94": [1.41, 3.42, 3.13], "Hf39": [3.2, 3.81, 2.19], "Hf19": [2.49, 4.84, -0.73], "O197": [4.07, 2.31, 3.29], "O83": [1.93, 5.4, 1.13], "O192": [4.24, 4.04, 0.37], "Al132": [1.31, 4.41, 4.61], "O178": [2.75, 3.57, 5.44], "O74": [3.3, -5.48, 3.31], "Al127": [4.48, 2.79, 5.01], "O110": [5.5, 4.53, 2.63], "Al130": [2.58, 2.69, 7.23], "Al155": [3.39, 5.25, 6.19]}}, "change of HSE06's formation energy in a cell of twice the area, eV": 0.11, "higher_forms_without_the_electronic_search": {"r²SCAN": [{"eV_higher": 0.29, "net_spin_moment_mu_B": 0, "new_bonds_angstrom": {"Hf2–O82": 2.38, "Hf2–O118": 2.2, "Hf2–O251": 2.22, "Hf8–O90": 2.25, "Hf8–O179": 2.72, "Hf9–O251": 2.1, "Hf22–O53": 2.49, "Hf22–O103": 2.15, "Hf29–O251": 2.12, "Hf39–O106": 2.59, "Al131–O244": 1.93}, "broken_bonds_angstrom": {"Hf2–O50": 4.23, "Hf2–O210": 4.16, "Hf2–O221": 3.93, "Hf8–O82": 2.89, "Hf13–O44": 3.22, "Hf17–O81": 2.86, "Hf29–O106": 3.02, "Al132–O244": 2.81}}]}}], "to_add_to_HSE06's_formation_energies_eV": {"with O from amorphous HfO₂ that is in equilibrium with the element Hf": 5.2}, "charges_tried_and_not_held": {"r²SCAN": {"+2": "the charge or a change of bonds went elsewhere in the stack"}}, "agreement_of_the_functionals": {"formation_energies_of_one_sign": "4 of 5"}, "run_times": ["r²SCAN relaxation in our DFT code, 24 runs (250 to 251 atoms): 68 to 928 s each on 16 vCPUs (AMD EPYC, AMD EPYC 9755, Intel Xeon).", "search of the defect's forms with the learned potential PET-MAD, 2 runs (251 atoms): 619 to 627 s each on 16 vCPUs (AMD EPYC).", "r²SCAN single point with a search for lower states in our DFT code, 5 runs (250 to 251 atoms): 233 to 531 s each on 16 vCPUs (AMD EPYC, Intel Xeon, Intel Xeon 6975P-C).", "r²SCAN rough single points on the proposed forms in our DFT code, 5 runs (251 atoms): 139 to 666 s each on 16 vCPUs (AMD EPYC, Intel Xeon).", "r²SCAN relaxation in our DFT code, 2 runs (250 to 251 atoms): 13 to 17 s each on one H100.", "relaxations with a learned potential, and not DFT, 8 runs (251 atoms): 9 to 37 s each on one shared H100.", "HSE06 relaxation in our DFT code, 6 runs (250 to 251 atoms): 497 to 4,892 s each on 16 vCPUs (AMD EPYC, Intel Xeon, Intel Xeon 6975P-C).", "HSE06 single point with a search for lower states in our DFT code (250 atoms): 50 s on one H200.", "HSE06 relaxation in our DFT code, 4 runs (251 atoms): 735 to 1,135 s each on 32 vCPUs (AMD EPYC, Intel Xeon).", "HSE06 single point with a search for lower states in our DFT code, 8 runs (251 atoms): 48 to 84 s each on one H100.", "HISS single point with a search for lower states in our DFT code, 5 runs (251 atoms): 68 to 83 s each on one H100.", "HISS single point with a search for lower states in our DFT code (250 atoms): 88 s on one H200.", "TASK single point with a search for lower states in our DFT code, 5 runs (251 atoms): 15 to 27 s each on one H100.", "TASK single point with a search for lower states in our DFT code (250 atoms): 205 s on 16 vCPUs (AMD EPYC).", "HSE06 relaxation in our DFT code (500 atoms): 27 s on one H200.", "HSE06 relaxation in our DFT code, 5 runs (501 atoms): 51 to 140 s each on one H100."]}